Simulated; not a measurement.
{"formula": "Bi6TeO12", "space_group": "R-3", "property": "relaxed structure and formation energy", "method": {"name": "r²SCAN", "program": "dft", "known_error": "On layered and molecular crystals in our tests, it missed measured formation enthalpies by 0.09 eV per atom on average, and without dispersion forces made volumes 4% too large. Its competing phases and elements may have used any of our builds. Put on one zero, their energies agreed within 0.13 meV per atom in nine of ten, but about one magnetic run in fifty ended in another state."}, "notes": ["A learned potential took the relaxation's first steps, and DFT finished it. No distortion of lower symmetry was looked for, except any that an order of spins or orbitals brings, so the crystal may be unstable against one.", "The values with spin–orbit coupling rest on a further run, with no atom moved. All the others leave it out. In our tests on four compounds of Pb, formation energies lay 0.12 eV per atom below measured enthalpies on average without the coupling, and 0.03 below with it.", "The hull is built from a list of measured and predicted phases of these elements, in the same method. Most of those were relaxed by a learned potential and then loosely by DFT, which in a few left the potential's cell as it was.", "Without spin–orbit coupling, which lowers free atoms of Tl, Pb, Bi and Po, the cohesive energy is too high.", "A label such as O1 counts that element's sites, in the structure's order.", "The formation energy is relative to rhombohedral Bi, trigonal Te and O₂ molecules.", "Our list of phases has no other structure of this formula, so none was compared.", "With spin–orbit coupling a gap in r²SCAN is usually too narrow, so it needn't be nearer the real one than the gap without."], "values": {"formation_energy_eV_per_atom": -1.277, "energy_above_hull_meV_per_atom": 12, "cohesive_energy_eV_per_atom": 3.91, "band_gap_eV": 2.91, "gap_is_direct": false, "least_direct_gap_eV": 3.08, "density_g_per_cm3": 8.79, "volume_Å3_per_atom": 15.65, "magnetic_order": "none", "formation_energy_with_spin_orbit_eV_per_atom": -1.127, "band_gap_with_spin_orbit_eV": 2.69, "least_direct_gap_with_spin_orbit_eV": 2.9, "dimensions_of_bonding": 1, "is_polar": false, "nearest_neighbours_Å": {"Te–O": 1.94, "Bi–O": 2.17}, "neighbours": {"Bi": "7 O (3 at 2.17 to 2.23 and 4 at 2.53 to 2.94 Å)", "Te": "6 O at 1.94 Å [TeO₆ octahedron]", "O1": "1 Te at 1.94 Å and 3 Bi (1 at 2.23, 1 at 2.91 and 1 at 2.94 Å)", "O2": "4 Bi (2 at 2.17, 1 at 2.53 and 1 at 2.72 Å, the nearest two 131° apart)"}, "shortest_distances_of_other_pairs_Å": {"Bi–Bi": 3.72}, "lowest_mixture_of_other_formulas": [{"formula": "Bi6Te2O15", "space_group": "Pnma", "share_of_atoms": 0.605, "formation_energy_eV_per_atom": -1.293}, {"formula": "Bi2O3", "space_group": "P2_1/c", "share_of_atoms": 0.395, "formation_energy_eV_per_atom": -1.284, "structure_is_from": "the Materials Project"}], "energy_above_that_mixture_meV_per_atom": 12}, "structure": {"cell": {"a": 10.501, "c": 9.341}, "sites": [["Bi", "18f", 0.046, 0.236, 0.6573], ["Te", "3a", 0, 0, 0], ["O", "18f", 0.0413, 0.1704, 0.8846], ["O", "18f", 0.0386, 0.1999, 0.3895]], "relaxed_in": "r²SCAN", "before_relaxation": {"source": "a calculated one from the Open Quantum Materials Database", "space_group": "R-3", "cell": {"a": 10.356, "c": 9.452}, "sites": [["Bi", "18f", 0.0455, 0.2451, 0.6526], ["Te", "3a", 0, 0, 0], ["O", "18f", 0.0375, 0.1737, 0.8854], ["O", "18f", 0.0388, 0.2088, 0.3945]]}}, "notes_on_the_results": {"notes": ["Through its 7 O, Bi shares edges with 8 Bi and 1 Te, and corners with 2 Bi and 1 Te. Through its 6 O, Te shares edges with 6 Bi, and corners with 6 Bi.", "The strongest bonds, judged by their lengths, form chains, and the shortest contact between those is Bi–O at 2.72 Å.", "The relaxed crystal is itself among the listed phases, one from OQMD.", "No moments survive from a start with parallel spins.", "The band gap is indirect, from a point near k = (0.89, −0.12, 0.03) to a point near k = (0.72, −0.61, 0.47). The least direct gap lies at the zone-boundary point k = (0, 1, 0.5). Here k is in the reciprocal axes of the conventional cell.", "Without spin–orbit coupling, a wide gap in r²SCAN of an oxide of Bi is typically within about 10% of the measured edge of absorption."]}, "run_times": {"relaxation_and_ground_state": ["The learned potential PET-MAD, first guess at the structure, which DFT may not use (19 atoms): 15 s on 4 vCPUs (Intel Xeon).", "r²SCAN single point, 2 runs (19 atoms): 6 s (3×3×3 k-mesh) and 15 s (54 k-points, spin-polarised) on 4 vCPUs (AMD EPYC).", "r²SCAN relaxation, 2 runs (19 atoms): 9 s (144 k-points, 2 steps) and 12 s (54 k-points, 8 steps) on 16 vCPUs (AMD EPYC).", "r²SCAN single point with band energies, 3 runs (19 atoms, 54 k-points): from 8 s (bands at 48 k-points) to 11 s (bands at 68 k-points) on 16 vCPUs (AMD EPYC), summing to 28 s.", "r²SCAN+SOC single point with band energies, 2 runs (19 atoms, 3×3×3 k-mesh): 12 s (bands at 10 k-points) and 16 s (with a search for the band edges over many further k-points) on 16 vCPUs (AMD EPYC).", "Together these used 23 vCPU-minutes."]}}